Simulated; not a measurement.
{"formula": "Tb(HSeO3)(SeO3)·2H2O", "space_group": "P2_12_12_1", "property": "orbital make-up of the electronic states", "method": {"name": "r²SCAN+rVV10, with Löwdin's projections of the states", "program": "our DFT code", "known_error": "In our tests on 61 crystals, our DFT code and VASP agreed within 0.05 eV on a centre and 1 point on a share nine times in ten, but another choice of orbitals often changes a share by 10 to 60% of itself, and typically moves a centre by 0.1 eV, or by 0.3 for an early metal's d and 0.7 for a metal's p."}, "notes": ["Our DFT code projects the states on free atoms' orbitals, made orthogonal by Löwdin's method, and our own script averages over energy, so counts and shares are approximate.", "A shell's centre is the mean energy of the middle 80% of its filled states, over all its element's atoms, and its marks are the means around their 10% and 90% points. Its count includes its share of the bonds, so a formally empty shell has one too.", "What a shell has below the lowest energy that is counted, as in the 2s bands of N, O and F, is left out, so its count can be short.", "Energies are from the valence-band top, and states are counted down to −12 eV. A shell may have gaps between its marks, so its centre is a mean and needn't be a level. Weight in a distant band can pull a mark far out, and the centre too.", "The shares of the highest filled and the lowest empty state are means over any states that are degenerate with them. Those within 0.3 eV can differ, since a flatter band nearby can outweigh that state.", "The rest of the states lies in shells that aren't named, such as most elements' outer s, or in no orbital, as between the atoms. Most metals' empty p shells aren't projected on, so their neighbours' counts and shares take in part of that weight.", "The d shell of Tb is wide enough to take in part of the neighbours' states, so its weight in the filled states can be too high.", "These states are calculated without spin–orbit coupling, which would split Se 4p.", "The remaining notes are on the crystal's structure and ground state.", "Tb is calculated as trivalent, with its 4f electrons held in the core, so their moment and levels are left out. Its PAW file is pslibrary's, regenerated with an added f projector that was set by agreement with VASP.", "Tb's filled 4f level can really lie above the anions' bands, and narrow the gap greatly.", "The gap in r²SCAN+rVV10 is usually too narrow, unless a real 4f level lies inside it."], "structure": {"cell": {"a": 6.574, "b": 6.891, "c": 15.917}, "sites": [["Tb", "4a", 0.1234, 0.1175, 0.2839], ["H", "4a", 0.0237, 0.4265, 0.4022], ["H", "4a", -0.1897, 0.6686, 0.549], ["H", "4a", 0.046, 0.2524, 0.604], ["H", "4a", 0.1042, 0.2585, 0.4633], ["H", "4a", 0.1806, 0.0754, 0.5835], ["Se", "4a", 0.1303, 0.3238, 0.0754], ["Se", "4a", 0.153, 0.3778, 0.7731], ["O", "4a", 0.0315, 0.8885, 0.8006], ["O", "4a", 0.1039, 0.9067, 0.4011], ["O", "4a", 0.0617, 0.2083, 0.9804], ["O", "4a", 0.1076, 0.3098, 0.4049], ["O", "4a", 0.0858, 0.1666, 0.5582], ["O", "4a", 0.1462, 0.1206, 0.1358], ["O", "4a", 0.1922, 0.7989, 0.2339], ["O", "4a", 0.187, 0.4397, 0.2408]], "relaxed_in": "r²SCAN+rVV10", "starting_structure": "a calculated one from the Materials Project"}, "values": {"filled_shells": {"Tb 5d": {"electrons_per_atom": 1.2, "centre_eV": -3.14, "lower_mark_eV": -6.5, "upper_mark_eV": -1.0}, "H 1s": {"electrons_per_atom": 0.4, "centre_eV": -6.31, "lower_mark_eV": -7.6, "upper_mark_eV": -3.4}, "Se 4p": {"electrons_per_atom": 2.1, "centre_eV": -4.49, "lower_mark_eV": -6.5, "upper_mark_eV": -0.9}, "O 2p": {"electrons_per_atom": 4.9, "centre_eV": -2.58, "lower_mark_eV": -6.3, "upper_mark_eV": -0.5}}, "shares_within_0.3_eV_of_the_valence_band_top_percent": {"O 2p": 78, "Se 4p": 11, "Tb 5d": 1, "the rest": 11}, "shares_within_0.3_eV_of_the_conduction_band_bottom_percent": {"Se 4p": 52, "O 2p": 23, "Tb 5d": 7, "H 1s": 2, "the rest": 17}, "shares_of_the_highest_filled_state_percent": {"O 2p": 74, "Se 4p": 13, "the rest": 12}, "shares_of_the_lowest_empty_state_percent": {"Se 4p": 50, "O 2p": 21, "Tb 5d": 11, "H 1s": 1, "the rest": 17}}, "ground_state": {"method": "r²SCAN+rVV10", "program": "our DFT code", "energy_above_hull_meV_per_atom": 0, "magnetic_order_without_4f_moments": "none"}, "run_times": {"this_property": ["Our DFT code, r²SCAN+rVV10 single point with density of states (64 atoms, 48 k-points, 288-point k-mesh for the density of states): 7.4 min on 16 vCPUs (AMD EPYC)."]}}